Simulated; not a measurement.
{"step": "a step that breaks In34–O103, Zn55–O95, Zn59–O222, O90–Si152 and Si154–H246 and forms In39–O90, Zn59–O90, Si152–Si154 and O222–H246, which the search gave in place of Si–H–Si → Si–Si + H on a nearby anion, in a cell of charge +1", "site": "a vacancy of O", "place": "1.3 Å into the amorphous SiO₂ from interface 2, amorphous InGaZnO₄ over amorphous SiO₂", "stack": "amorphous SiO₂ on amorphous InGaZnO₄", "model": "The clean cell has 245 atoms and is 11.0 × 11.0 Å in the plane. It repeats 14 Å of amorphous InGaZnO₄ and 12 Å of amorphous SiO₂, with no vacuum. The periodic stack has 14 Å of amorphous InGaZnO₄ and 12 Å of amorphous SiO₂, with two abrupt interfaces and no hydrogen. Both glasses were melted and quenched together, with walls to keep their cations from mixing, on the learned potential NEP89, and then annealed on the learned potential PET-MAD, while a restraint kept the layers from polarising along the normal. This one was chosen from 8 that r²SCAN relaxed, by their energies, gaps, built-in fields and odd coordinations. r²SCAN aged it by keeping whichever of 644 local disturbances lowered it, and relaxed its atoms and its period at a fixed area. The disorder of so small a cell leaves a built-in field of about 0.6 V/nm in the amorphous SiO₂, in r²SCAN. It is one model of many possible local structures.", "method": "Plane-wave PAW DFT in our DFT code, with waves that fade out about a cutoff of 510 eV and end at 561, the one k-point (¼, ¼, ¼) and 0.01 eV of Gaussian smearing. A model of springs sketched routes for this step, with its possible partners and the sides from which they meet. PET-MAD and another learned potential followed those, and proposed 8 routes. The meta-GGA r²SCAN took a single point at each one's top, and relaxed the ends of each, with all atoms free in a fixed lattice. It ran a climbing-image nudged elastic band of five inner images on 1 of them. The screened hybrid HSE06 then relaxed that route's ends and band again. The values in the double range-separated hybrid HISS are single points on HSE06's structures. A charge's periodic images are removed by this study's own solution of Komsa and Pasquarello's model for layered dielectrics. A band edge is the bulk's in the same functional, lined up by the potential in its layer. Every functional's start, top and end were solved with a search for lower electronic states. This is one step at one site of one model, and another mechanism can be lower. The energies have no vibrations, tunnelling or temperature.", "known_errors": "Against 10 measured activation energies of H₂'s reaction with dangling bonds and of the H's loss, with zero-point terms, HSE06 was 0.35 eV off on average (16% of their size). That missed our marks, but beat predicting no change between like cases. The others' mean misses were: HISS 0.36 eV (17%), r²SCAN 0.39 eV (18%). At the Si and Ge of a channel, its barriers counted from H₂ in the gas were on average 0.33 eV too low (21%), and its energies to free an H atom 0.48 eV too high (18%). Some of the measured barriers count from H₂ dissolved in the oxide, which could move that first error by 0.1 eV (6%) either way. Those are all in Si, SiGe, SiC or SiO₂, and no other material's, passivant's or step's energy was checked. In 162 cases drawn at random, a wider search from another seed found a top over 0.1 eV lower in r²SCAN for 11, by up to 1.05 eV (65% of its barrier). In 124 cases, VASP's r²SCAN barrier on the same structures differed by 0.01 eV on average (0.9%).", "notes": ["The path was begun for the named step, so a more direct one between these ends can be much lower.", "In HSE06 and r²SCAN the step between the relaxed ends differs from its name, as O90–Si152 also breaks and Si152–H246 is parted at both ends.", "In HSE06 and r²SCAN H246 starts on Si154 alone, and not midway in a bond.", "In HSE06 the program warned that an end may lie above its minimum, which would make the barrier from it too low.", "In HSE06 the path passes a well of at least 0.25 eV, so it is more than one step, and only one of its tops was climbed.", "In HSE06 the path dips at least 0.25 eV under its end on that side of the top, so the barrier from that dip is higher.", "In r²SCAN another route's end, with the products placed otherwise, lies 0.80 eV under this one's, so the barrier from there is that much higher.", "HSE06's band came to another top than r²SCAN's, with an atom over 0.7 Å away. So their barriers differ by the route as well as by the functional, and the top's vibrations aren't those of HSE06's.", "An H lies between its bonds at only one of HSE06's and r²SCAN's tops. So r²SCAN's zero-point terms may not suit the hybrids' barriers, and neither the hybrids' rates nor an isotope ratio is given."], "conventions": "The reaction energy is the end's less the start's. Each is this route's own local minimum, with the reactants or the products side by side, and their lowest form can lie well under it. Atoms keep their numbers in the clean stack, but for added ones and the site's own H, which follow those, and z runs across the layers. Each near atom is given in one periodic image, so a bond may cross the cell's edge. An IAO charge is an atom's charge in our DFT code's intrinsic atomic orbitals. This thin cell's gap is wider than the bulk's, so it can hold a carrier on atoms that it would leave in a thick layer.", "bonds_in_HSE06": {"broken": ["In34–O103", "Zn55–O95", "Zn59–O222", "O90–Si152", "Si154–H246"], "formed": ["In39–O90", "Zn59–O90", "Si152–Si154", "O222–H246"]}, "barrier_eV": {"HSE06": 3.29, "HISS": 3.6, "r²SCAN": 4.49}, "reverse_barrier_eV": {"HSE06": 0.49, "HISS": 0.46, "r²SCAN": 1.64}, "reaction_energy_eV": {"HSE06": 2.8, "HISS": 3.14, "r²SCAN": 2.85}, "agreement_of_the_functionals": {"all_give_the_reaction_energy_one_sign": true}, "paths": {"HSE06": {"distance_along_it_angstrom": [0.0, 1.65, 3.29, 4.85, 6.75, 7.17, 8.52], "uncorrected_energy_eV": [0.0, 0.3, 2.44, 3.41, 2.56, 2.56, 2.81], "lengths_angstrom": {"In34–O103": [2.35, 2.28, 2.34, 2.44, 2.73, 2.76, 2.81], "In39–O90": [3.41, 3.4, 3.41, 3.31, 2.11, 2.11, 2.24], "Zn55–O95": [2.13, 2.18, 2.25, 2.48, 2.64, 2.65, 2.76], "Zn59–O90": [3.16, 3.62, 3.72, 3.64, 3.26, 3.2, 2.11], "Zn59–O222": [2.08, 2.66, 2.72, 2.87, 3.07, 3.1, 2.49], "O90–Si152": [1.63, 1.64, 1.63, 2.3, 3.32, 3.36, 3.41], "Si152–Si154": [4.07, 3.92, 3.67, 2.61, 2.43, 2.43, 2.44], "Si152–H246": [2.85, 2.62, 2.2, 2.32, 2.32, 2.32, 2.34], "Si154–H246": [1.46, 1.46, 2.46, 3.03, 3.18, 3.19, 3.13], "O222–H246": [2.78, 2.3, 0.99, 0.99, 1.0, 1.0, 1.02]}}, "r²SCAN": {"distance_along_it_angstrom": [0.0, 0.89, 1.74, 2.59, 3.4, 4.41, 5.53], "uncorrected_energy_eV": [0.0, 0.14, 0.95, 2.66, 4.43, 3.09, 2.85], "lengths_angstrom": {"In34–O103": [2.36, 2.37, 2.44, 2.49, 2.5, 2.56, 2.69], "In39–O90": [3.41, 3.16, 2.79, 2.33, 2.31, 2.26, 2.26], "Zn55–O95": [2.13, 2.11, 2.12, 2.14, 2.16, 2.22, 2.74], "Zn59–O90": [3.15, 2.94, 2.57, 2.32, 2.29, 2.25, 2.1], "Zn59–O222": [2.08, 2.07, 2.06, 2.08, 2.31, 2.4, 2.48], "O90–Si152": [1.64, 1.65, 1.78, 2.69, 2.97, 3.3, 3.38], "Si152–Si154": [4.05, 3.85, 3.61, 3.12, 2.8, 2.47, 2.45], "Si152–H246": [2.84, 2.71, 2.43, 1.81, 1.69, 2.2, 2.35], "Si154–H246": [1.46, 1.46, 1.46, 1.55, 1.93, 2.65, 3.14], "O222–H246": [2.76, 2.63, 2.39, 2.13, 1.3, 0.97, 1.03]}}}, "hydrogen's_vibrations_in_r²SCAN": {"moving_atoms_with_all_others_held": ["H246"], "harmonic_modes_per_cm": {"start": [769, 824, 2285], "top": ["1344i", 827, 1742], "end": [1078, 1253, 2309]}, "zero_point_energy_to_add_eV": {"barrier": {"H": -0.081, "D": -0.057}, "reverse_barrier": {"H": -0.128, "D": -0.091}, "reaction_energy": {"H": 0.047, "D": 0.033}}}, "rates": {"about": "Estimates as (kT/h) exp(−barrier/kT), with any zero-point term above, and with no entropy or tunnelling. They are for atoms that already lie as at that end, so the supply of a reactant isn't in them. A barrier under 0.15 eV has none, nor has a path with no top between its ends, or an end that is held or that lies over a dip. The isotope ratio is from the harmonic partition functions of the modes above. An error of 0.1 eV is a factor of 18 at 125 °C, and of 6 at 400 °C.", "forward at 125 °C": {"log10_per_second": {"r²SCAN": -42.9}}, "forward at 400 °C": {"log10_per_second": {"r²SCAN": -19.9}}, "reverse at 125 °C": {"log10_per_second": {"r²SCAN": -6.2}}, "reverse at 400 °C": {"log10_per_second": {"r²SCAN": 1.8}}}, "electrons_in_HSE06": {"gap of amorphous InGaZnO₄, eV": 2.62, "start": {"iao_charges": {"H246": -0.16, "Si154": 1.5, "Si152": 1.78, "O222": -0.99}}, "top": {"iao_charges": {"H246": 0.36, "Si154": 1.25, "Si152": 1.46, "O222": -0.79}, "localised orbitals over the valence edge of amorphous InGaZnO₄": [{"eV": 0.74, "spin": "both", "filling": 1.0, "largest_shares": {"Si154": 0.3, "Si152": 0.21, "O71": 0.1, "O217": 0.09}}]}, "end": {"iao_charges": {"H246": 0.35, "Si154": 1.33, "Si152": 1.4, "O222": -0.82}, "localised orbitals over the valence edge of amorphous InGaZnO₄": [{"eV": -0.45, "spin": "both", "filling": 1.0, "largest_shares": {"Si152": 0.12, "Si154": 0.11, "O71": 0.08, "O217": 0.06}}]}}, "ends_in_HSE06": {"start": [{"atom": "H246", "bonds_angstrom": {"Si154": 1.465}}, {"atom": "Si154", "bonds_angstrom": {"H246": 1.465, "O93": 1.617, "O71": 1.629, "O138": 1.66}, "bond_angles_degrees": [98.7, 105.4, 109.0, 111.7, 114.9, 116.3]}, {"atom": "Si152", "bonds_angstrom": {"O222": 1.619, "O217": 1.627, "O90": 1.632, "O118": 1.645}, "bond_angles_degrees": [101.6, 103.6, 106.7, 111.4, 111.7, 119.7]}, {"atom": "O222", "bonds_angstrom": {"Si152": 1.619, "Zn59": 2.078, "In29": 2.157}, "bond_angles_degrees": [92.3, 119.1, 123.0]}], "end": [{"atom": "H246", "bonds_angstrom": {"O222": 1.023}}, {"atom": "Si154", "bonds_angstrom": {"O93": 1.631, "O71": 1.645, "O138": 1.651, "Si152": 2.445}, "bond_angles_degrees": [96.9, 99.6, 101.5, 113.6, 118.1, 125.3]}, {"atom": "Si152", "bonds_angstrom": {"O217": 1.645, "O118": 1.647, "O222": 1.696, "Si154": 2.445}, "bond_angles_degrees": [98.3, 100.0, 100.4, 106.4, 114.3, 134.2]}, {"atom": "O222", "bonds_angstrom": {"H246": 1.023, "Si152": 1.696, "In29": 2.273}, "bond_angles_degrees": [105.7, 116.3, 135.1]}]}, "near_atoms_in_HSE06_angstrom": {"start": {"H246": [-0.9, -0.92, -2.46], "O222": [0.81, -0.87, -0.28], "O95": [-0.52, 1.28, 1.14], "Si152": [1.81, -0.99, -1.55], "Zn59": [1.27, 0.49, 1.23], "Ga15": [-1.82, 0.09, 1.81], "In29": [0.52, -2.47, 1.14], "Zn42": [-1.05, 2.35, -0.51], "O218": [-1.02, -1.51, 2.18], "O217": [1.68, 0.31, -2.53], "Si154": [-1.91, 0.08, -2.82], "O71": [-1.63, 1.57, -2.23], "O119": [1.65, -0.97, 2.45], "O90": [3.27, -0.8, -0.85], "O138": [-3.36, -0.23, -2.08], "O118": [1.79, -2.5, -2.2], "Zn43": [-3.35, -1.44, -0.55], "O213": [0.92, -3.98, -0.22], "Zn55": [-0.76, 2.4, 2.94], "O211": [-2.43, -3.0, -0.88], "Si160": [1.57, 1.61, -3.51], "Si153": [1.9, -4.0, -1.49], "In21": [-3.87, 1.76, -1.65], "In39": [4.04, 2.43, -0.06], "O93": [-2.21, -0.03, -4.41], "Si155": [4.74, -0.57, -1.45], "O126": [0.58, 1.17, -4.68], "O103": [3.52, -4.24, -1.1], "O82": [-3.97, 1.8, -4.49], "Si166": [-3.52, 0.43, -5.24], "In34": [4.83, 4.95, -1.83]}, "top, those over 0.1 Å from the start": {"H246": [0.0, 0.0, 0.0], "O222": [0.46, -0.81, -0.34], "O95": [-0.51, 1.16, 1.01], "Si152": [0.96, -0.79, -1.96], "Zn59": [1.27, 0.87, 1.85], "In29": [0.57, -2.37, 1.19], "Zn42": [-1.1, 2.46, -0.5], "O217": [1.62, 0.67, -2.44], "Si154": [-1.41, 0.04, -2.68], "O71": [-1.4, 1.61, -2.2], "O90": [3.0, -0.77, -0.9], "O138": [-2.89, -0.32, -1.93], "O118": [1.4, -2.34, -2.35], "Zn43": [-3.45, -1.49, -0.54], "O213": [1.11, -3.77, -0.15], "Zn55": [-0.84, 2.43, 3.12], "O211": [-2.53, -3.09, -0.73], "Si160": [1.52, 1.87, -3.54], "Si153": [1.83, -3.75, -1.58], "In21": [-3.81, 1.56, -1.74], "In39": [3.88, 2.36, -0.32], "O93": [-1.89, -0.07, -4.25], "Si155": [4.47, -0.6, -1.43], "O126": [0.57, 1.3, -4.7], "O103": [3.47, -4.02, -1.39], "O82": [-3.84, 1.66, -4.21], "Si166": [-3.28, 0.3, -4.98]}, "end, those over 0.1 Å from the start": {"H246": [-0.04, -0.16, -0.12], "O222": [0.42, -0.98, -0.52], "O95": [-0.32, 0.99, 0.83], "Si152": [0.52, -1.03, -2.21], "Zn59": [1.77, 0.44, 1.02], "Ga15": [-1.72, 0.11, 1.76], "Zn42": [-0.95, 2.34, -0.55], "O217": [1.45, 0.25, -2.66], "Si154": [-1.66, -0.09, -2.8], "O71": [-1.45, 1.45, -2.28], "O119": [1.67, -1.01, 2.29], "O90": [3.19, 0.24, -0.53], "O138": [-3.07, -0.38, -1.99], "O118": [1.23, -2.5, -2.42], "Zn43": [-3.56, -1.41, -0.45], "O213": [0.72, -3.95, -0.29], "Zn55": [-0.71, 2.46, 3.13], "O211": [-2.64, -3.01, -0.71], "Si153": [1.66, -3.89, -1.6], "In21": [-3.67, 1.68, -1.78], "In39": [3.99, 2.31, -0.23], "O93": [-2.15, -0.19, -4.35], "Si155": [4.51, -0.32, -1.32], "O126": [0.49, 1.32, -4.75], "O103": [3.26, -3.91, -1.23], "O82": [-3.79, 1.81, -4.35], "Si166": [-3.5, 0.35, -5.07]}}, "run_times": ["r²SCAN relaxation in our DFT code (245 atoms): 102 s on 16 vCPUs (AMD EPYC).", "r²SCAN single point with a search for lower states in our DFT code, 4 runs (245 atoms): 126 to 161 s each on 16 vCPUs (AMD EPYC).", "sketches of the reaction's routes from a model of springs: 3 s on 2 vCPUs (Intel Xeon).", "searches for saddles and their ends with a learned potential, and not DFT (245 atoms): 26 s on one shared H100.", "r²SCAN single point in our DFT code, 8 runs (245 atoms): 44 to 129 s each on 16 vCPUs (AMD EPYC, Intel Xeon).", "r²SCAN relaxation of a reaction's end in our DFT code, 15 runs (245 atoms): 87 to 332 s each on 16 vCPUs (AMD EPYC, Intel Xeon).", "search of the reaction's routes with the learned potential PET-MAD (245 atoms): 1,264 s on 16 vCPUs (AMD EPYC).", "r²SCAN elastic band in our DFT code (245 atoms): 2,270 s on 16 vCPUs (Intel Xeon).", "HSE06 relaxation in our DFT code (245 atoms): 22 s on one H200.", "HSE06 single point with a search for lower states in our DFT code, 4 runs (245 atoms): 35 to 42 s each on one H200.", "HSE06 relaxation of a reaction's end in our DFT code, 2 runs (245 atoms): 15 to 19 s each on one H200.", "HSE06 elastic band in our DFT code (245 atoms): 148 s on one H200.", "HISS single point with a search for lower states in our DFT code, 4 runs (245 atoms): 51 to 61 s each on one H200.", "r²SCAN displacements of hydrogen in our DFT code, 3 runs (245 atoms): 144 to 531 s each on 16 vCPUs (AMD EPYC, Intel Xeon)."]}